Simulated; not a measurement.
{"formula": "Na3GaCr3O8", "space_group": "R-3m", "property": "magnetic ground state among collinear orders", "method": {"name": "r²SCAN+U (U = 1 eV on Cr)", "program": "dft", "known_error": "On oxides and halides with a U in our tests, it told rightly whether a magnet has a net moment or is an antiferromagnet in 158 of 184, missed measured ordered moments by 0.3 μB on average, and gave an order to 10 of 11 that really have none. Its competing phases and elements may have used any of our builds. Put on one zero, their energies agreed within 0.13 meV per atom in nine of ten, but about one magnetic run in fifty ended in another state."}, "notes": ["The moments are spins alone, and a site's is that within a sphere whose radius is about 0.4 of its atom's shortest bond.", "A label such as O2 counts that element's sites, in the structure's order.", "The polarisation is averaged over about 0.1 eV."], "caution": "Some of these results are doubtful; see the notes after them.", "structure": {"cell": {"a": 5.887, "c": 16.081}, "sites": [["Na", "9d", 0.5, 0, 0.5], ["Ga", "3a", 0, 0, 0], ["Cr", "9e", 0.5, 0, 0], ["O", "6c", 0, 0, 0.2682], ["O", "18h", 0.1656, 0.8344, 0.6036]], "relaxed_in": "r²SCAN+U (U = 1 eV on Cr)", "starting_structure": "a calculated one from the Alexandria database"}, "values": {"magnetic_order": "ferromagnetic", "kind_of_order_is_decided_in_this_method": false, "net_moment_μB_per_formula_unit": 8.0, "magnetisation_T": 0.58, "site_moments_μB": {"Cr": 2.27, "O2": -0.03}, "spin_polarisation_at_fermi_level_percent": 100, "whole_band_gap_of_the_insulating_spin_eV": 4.22, "list_of_orders": [{"order": "parallel spins", "energy_meV_per_magnetic_atom": 0}, {"order": "spins opposed in none of the Cr–Cr pairs at 2.94 Å and all at 5.62 Å", "energy_meV_per_magnetic_atom": 2.4}, {"order": "spins opposed in 1/3 of the Cr–Cr pairs at 2.94 Å and 1/3 at 5.62 Å", "energy_meV_per_magnetic_atom": 17.5}, {"order": "spins opposed in 1/3 of the Cr–Cr pairs at 2.94 Å and 1/6 at 5.62 Å", "energy_meV_per_magnetic_atom": 18.7}]}, "ground_state": {"method": "r²SCAN+U", "program": "dft", "energy_above_hull_meV_per_atom": 55}, "notes_on_the_results": {"notes": ["By their coarse meshes of k-points, the list's energies can be several meV off.", "The crystal's relaxation began in space group C2/m with 15 atoms in the primitive cell, and ended within 0.03 Å of the higher symmetry of space group R-3m.", "The magnetic order is undecided, since the lowest states are too close to rank with confidence. The values are for one of them.", "This is the lowest state found from nine collinear starts. The list's distances and energies, per Cr, are from rougher runs with fewer k-points, on the structure relaxed from parallel spins. The list leaves out further states, from +23 up.", "The electrons with a U may settle in several states, and this is the lowest that a search found in this cell.", "The ground state's Fermi level lies about 0.2 eV below a gap of about 2.8 eV, with 1 hole between them for every 15 atoms. It is a half-metal, with its gap in the minority spin.", "The crystal comes out as a metal with its U, which suits insulators: a U favours moments, and an order of charges or orbitals that would open a gap can be missed."]}}